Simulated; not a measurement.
{"formula": "TmPt2Si", "space_group": "Pnma", "property": "plasma frequency and Fermi velocity", "method": {"name": "r²SCAN", "program": "Our DFT code and BoltzTraP2 26.3.1", "known_error": "In our tests on 28 metals, its plasma frequencies missed the measured ones by 13% in the median and were mostly too high, most of all in the magnets Fe and FeSn, at 1.7 and 2.6 times the measured."}, "notes": ["BoltzTraP2 interpolated the bands from 882 irreducible k-points. The sums over the Fermi surface are at 300 K, without spin–orbit coupling. The plasma frequency is Drude's, unscreened. All electrons are taken to have one mean free path λ, which isn't calculated. Correlations that make electrons heavier are left out.", "The remaining notes are on the crystal's structure and ground state.", "Tm is calculated as trivalent, with its 4f electrons held in the core, so their moment and levels are left out. Its PAW file is pslibrary's, regenerated with an added f projector that was set by agreement with VASP.", "The ground state's values with spin–orbit coupling are our DFT code's without it, plus the changes that VASP finds in r²SCAN, since our DFT code can't add it with our PAW files that hold 4f electrons in the core."], "structure": {"cell": {"a": 7.198, "b": 6.916, "c": 5.456}, "sites": [["Tm", "4c", 0.0258, 0.25, 0.1374], ["Pt", "8d", 0.1829, 0.0503, 0.5904], ["Si", "4c", 0.3802, 0.25, 0.8641]], "relaxed_in": "r²SCAN", "starting_structure": "a calculated one from the Materials Project"}, "values": {"plasma_frequency_eV": 3.03, "rms_fermi_velocity_1e5_m_per_s": 4.11, "resistivity_times_mean_free_path_1e-16_ohm_m2": 23.3, "lowest_plasma_frequency_eV": 2.43, "highest_plasma_frequency_eV": 3.29, "resistivity_times_mean_free_path_along_best_axis_1e-16_ohm_m2": 19.5, "resistivity_times_mean_free_path_along_worst_axis_1e-16_ohm_m2": 35.9}, "ground_state": {"method": "r²SCAN", "program": "our DFT code", "energy_above_hull_meV_per_atom": 0, "magnetic_order_without_4f_moments": "none"}, "notes_on_the_results": {"notes": ["The plasma frequency is 3.29 eV along b, 3.29 along c and 2.43 along a, with a root mean square of 3.03. On their own k-mesh, these sums have 0.35 states per eV and atom at the Fermi level.", "The resistivity times λ is 19.5 × 10⁻¹⁶ Ω m² along c, 20.1 along b and 35.9 along a, with a harmonic mean of 23.3."]}, "run_times": {"this_property": ["Our DFT code, r²SCAN single point with band energies, 7 runs (16 atoms, 160 k-points): from 16 s (bands at 60 k-points) to 61 s (bands at 882 k-points) on 16 vCPUs (AMD EPYC), summing to 3.9 min.", "BoltzTraP2, band interpolation and Boltzmann transport, 4 runs (16 atoms): from 2 s (5 bands, 60 irreducible k-points) to 5 s (6 bands, 882 irreducible k-points) on 4 vCPUs (AMD EPYC), summing to 13 s.", "Together these used 63 vCPU-minutes."]}}